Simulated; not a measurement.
{"formula": "NaRhO2", "space_group": "R-3m", "property": "point defect", "of": {"defect": "Na vacancy"}, "method": {"name": "HSE06 supercell at one k-point, with the atoms held where r²SCAN left them after a search in PBEsol, and corrected for its size", "program": "VASP 6.6.1, with our DFT code for the band gap and the permittivities, and pydefect 0.10.1 for the correction"}, "notes": ["Charges from +1 to −1 were calculated, in a supercell of 80 atoms whose images lie 10.3 Å apart. There, at one mean-value k-point, away from Γ, VASP relaxed six defect structures with PBEsol, and then, with r²SCAN, the best at each charge that the defect held. A relaxation stops, often at its first step in the second functional, once it is predicted to gain under 4 meV more in the first or 8 meV in the second, and that gain is counted. One that runs out of steps may have up to 50 meV left. The size correction (after Kumagai and Oba) uses a static permittivity of 6.0 to 11.0 by axis.", "In such a compound of Rh, HSE06's gap may be too wide as well as too narrow, and the levels' depths err with it.", "The remaining notes are on the crystal's structure and ground state.", "In our tests on compounds of Rh, Ir, Pd, Pt or Au with oxygen or a halogen, the gap in r²SCAN was typically 30 to 50% narrower than HSE06's, which may itself be too wide."], "caution": "Some of these results are doubtful; see the notes after them.", "structure": {"cell": {"a": 3.116, "c": 15.318}, "sites": [["Na", "3a", 0, 0, 0], ["Rh", "3b", 0, 0, 0.5], ["O", "6c", 0, 0, 0.2337]], "relaxed_in": "r²SCAN", "starting_structure": "a measured one from the Crystallography Open Database"}, "values": {"host_band_gap_eV": 3.22, "stable_charges": [0, -1], "transition_levels": [{"charges": "0/-1", "above_valence_band_eV": null, "below_conduction_band_eV": null}]}, "ground_state": {"method": "r²SCAN", "program": "our DFT code", "energy_above_hull_meV_per_atom": 0, "magnetic_order": "none"}, "notes_on_the_results": {"notes": ["VASP then ran HSE06 on two of the defect's structures and on the perfect cell, with the atoms held. Those are the states that were stable in r²SCAN or might become so, and the hybrid hasn't tested any other charge. The valence-band top is the perfect cell's highest level, moved by r²SCAN's step from its k-point to the true top, and the gap of 3.2 eV is HSE06's by our DFT code.", "A carrier is widely spread in the hybrid. In so small a cell its exchange with itself and the size correction then make its level too deep, so that isn't settled. In our tests such acceptors came out 0.15 to 0.35 eV deeper than measured.", "As the Fermi level rises through the gap, the defect's charge goes from 0 to −1. (0/−1) isn't settled, and came out 0.53 eV above the valence-band top and 2.69 eV below the conduction-band bottom. No positive state was found to be stable in the gap.", "Counting from the valence-band top, the study from r²SCAN's energies, in the same gap, has (0/−1) not settled.", "At a charge of −1, its 6 nearest O (at first 2.36 Å away) move about 0.05 Å outwards. At a charge of 0, with one unpaired electron and 47% of the atoms' spin on eight Rh, its 6 nearest O (at first 2.36 Å away) move about 0.05 Å outwards.", "At a charge of 0 a carrier has a wide orbital, which in so small a cell gains up to 0.15 eV too much by exchange with itself, so it may be bound that much less. At a charge of 0 the structure wasn't relaxed in the hybrid, and may spread the hole too far in so polar a crystal, so its level may be deeper."], "on_the_method": {"known_error": "This sort of defect wasn't checked systematically, but donors' levels deeper than 0.1 eV were 0.3 eV from measured ones on average, and anion vacancies' 0.5 eV."}}, "run_times": {"this_property": ["Our DFT code, r²SCAN single point (4 atoms, 256 k-points): 4 s on 4 vCPUs (Intel Xeon).", "Our DFT code, HSE06 single point with band energies (4 atoms, 256 k-points, bands at 3 k-points): 19 s on 16 vCPUs (Intel Xeon).", "Our DFT code, r²SCAN single point with band energies (4 atoms, 500 k-points, bands at 4 k-points): 5 s on 4 vCPUs (Intel Xeon).", "Our DFT code, r²SCAN DFPT Γ-point phonons, permittivity and Born charges with their ground state (4 atoms, 432 k-points, further k-points of its own for the field's response): 22 s on 4 vCPUs (AMD EPYC).", "pydefect, finite-size charge corrections, 10 runs: 2 to 4 s each on 4 vCPUs (AMD EPYC), summing to 30 s.", "Its runs, timed or not, include those on the perfect crystal, and the semilocal search for the defect's structures."]}}